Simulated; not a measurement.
{"formula": "MgV2O2F6", "space_group": "P1", "property": "electric field gradients and quadrupole couplings", "method": {"name": "r²SCAN+U (U = 1 eV on V)", "program": "dft", "known_error": "In our tests on 74 crystals, none a known magnet or with a U, 83 quadrupole couplings lay typically 10% from the measured ones, but small ones can be far off, and in four salts with nearly degenerate d orbitals Fe's Mössbauer splittings were mostly 1.6 to 3 times too large."}, "notes": ["The gradients are for atoms at rest. Vzz is the tensor's principal value of largest size. A coupling is the size of eQVzz/h, for the isotope's tabulated quadrupole moment Q (Stone, IAEA, INDC(NDS)-0833, 2021). A site's number counts its element's sites in the structure's order.", "The gradients are those of the magnetic state, whose order, uneven filling of the orbitals or slight distortion can give a site a gradient or an asymmetry that the structure's symmetry forbids. Where it makes a site's atoms differ, the largest is given. An NQR line leaves out the hyperfine field of that order, which would split it.", "The remaining notes are on the crystal's structure and ground state.", "In our tests on five chlorides and bromides, the gap in r²SCAN with a U was up to 1.5 eV too narrow. We have tested no fluoride, whose gap may be several eV too narrow.", "r²SCAN+U can choose the wrong magnetic order, or give one to a crystal that really has none.", "A U can give moments to a compound with one d electron that really has none, as it does the metal SrVO₃, and VO₂, whose ions really pair."], "caution": "Some of these results are doubtful; see the notes after them.", "structure": {"cell": {"a": 5.279, "b": 5.279, "c": 5.955, "alpha": 90.31, "beta": 64.75, "gamma": 88.13}, "sites": [["Mg", "1a", 0, 0, 0], ["V", "1a", 0.4322, 0.2797, 0.5536], ["V", "1a", 0.9186, 0.7265, 0.5587], ["O", "1a", 0.2083, 0.4686, 0.5047], ["O", "1a", 0.6855, 0.539, 0.5432], ["F", "1a", 0.1111, 0.8315, 0.2264], ["F", "1a", 0.218, 0.9677, 0.6163], ["F", "1a", 0.2441, 0.2865, 0.9076], ["F", "1a", 0.6629, 0.1695, 0.2228], ["F", "1a", 0.7104, 0.0454, 0.6263], ["F", "1a", 0.826, 0.7271, 0.9045]], "relaxed_in": "r²SCAN+U (U = 1 eV on V)", "starting_structure": "a calculated one from the Materials Project"}, "values": {"sites": {"Mg": {"Vzz_1e21_V_per_m2": -1.09, "asymmetry": 0.9, "isotope": "25Mg", "quadrupole_coupling_size_MHz": 5.23, "highest_NQR_line_MHz": 1.41}, "V1": {"Vzz_1e21_V_per_m2": -4.06, "asymmetry": 0.96, "Vzz_axis": "at 82° to its shortest bond (to O)", "isotope": "51V", "quadrupole_coupling_size_MHz": 5.1, "highest_NQR_line_MHz": 0.985}, "V2": {"Vzz_1e21_V_per_m2": 7.06, "asymmetry": 0.22, "Vzz_axis": "towards a neighbouring O", "isotope": "51V", "quadrupole_coupling_size_MHz": 8.87, "highest_NQR_line_MHz": 1.89}, "O1": {"Vzz_1e21_V_per_m2": -1.17, "asymmetry": 0.9, "isotope": "17O", "quadrupole_coupling_size_MHz": 0.727, "highest_NQR_line_MHz": 0.195}, "O2": {"Vzz_1e21_V_per_m2": 1.61, "asymmetry": 0.44, "isotope": "17O", "quadrupole_coupling_size_MHz": 0.999, "highest_NQR_line_MHz": 0.29}, "F1": {"Vzz_1e21_V_per_m2": 9.12, "asymmetry": 0.25}, "F2": {"Vzz_1e21_V_per_m2": 7.91, "asymmetry": 0.36}, "F3": {"Vzz_1e21_V_per_m2": 7.73, "asymmetry": 0.3}, "F4": {"Vzz_1e21_V_per_m2": 9.59, "asymmetry": 0.23}, "F5": {"Vzz_1e21_V_per_m2": 10.3, "asymmetry": 0.34}, "F6": {"Vzz_1e21_V_per_m2": 8.18, "asymmetry": 0.64}}}, "ground_state": {"method": "r²SCAN+U", "program": "dft", "energy_above_hull_meV_per_atom": 63, "magnetic_order": "ferromagnetic", "kind_of_order_is_decided_in_this_method": false}, "notes_on_the_results": {"notes": ["By Löwdin's projections, V1's d orbitals hold 3.09 electrons, and dxy + dx²−y² − (dxz + dyz)/2 − dz² is −0.21, with z along the axis of Vzz; V2's d orbitals hold 3.10 electrons, and dxy + dx²−y² − (dxz + dyz)/2 − dz² is +0.39, with z along the axis of Vzz. These counts move charge from anions to cations, so they compare only between sites with like neighbours, and to about 0.03 electron. A positive imbalance makes Vzz more positive, but uneven p orbitals, which aren't counted, often outweigh it.", "Where the asymmetry is near 1, Vzz's sign and axis say little.", "The remaining notes are on the crystal's structure and ground state.", "The magnetic order is undecided, since the lowest states are too close to rank with confidence.", "The electrons with a U may settle in several states, and this is the lowest that a search found in this cell."]}, "run_times": {"this_property": ["r²SCAN+U single point with electric field gradients (11 atoms, 384 k-points, spin-polarised): 71 s on 16 vCPUs (AMD EPYC).", "r²SCAN+U single point (11 atoms, 384 k-points, spin-polarised): 58 s on 16 vCPUs (AMD EPYC).", "Together these used 34 vCPU-minutes."]}}